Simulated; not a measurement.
{"series": "Loss of OMe from Zr(OMe)3Z as a radical, in the gas", "what_changes": "the ligand Z, which stays", "about": "These values are gathered from the members' own records, and the series may have further members that aren't given here. A pair of members is compared in the methods that have both. The methods disagree on it if two put it in opposite orders, each by more than any stated margin, and it's otherwise too close to tell if one is within that margin. Signs are counted likewise. A percentage is null where the mean size is within the margin. Agreement between methods doesn't show that they're right.", "quantities": [{"quantity": "the reaction's enthalpy at 298 K, in kJ/mol", "methods_and_checks": ["Single points, in Gaussian bases, on PBE0-D3(BJ) structures, with shared vibrational and spin–orbit terms. CCSD(T) is in a triple-zeta basis, with MP2's correction to quadruple zeta. A member may never have been made. The check that follows covers only the members that are marked as within it. On 30 measured transition metals' bond enthalpies (nearly all to F, Cl or methyl, and none of them to Zr or Hf), ωB97M-V is off by a mean of 18 kJ/mol (4.8%), and passes the marks that were set beforehand."], "members": [{"member": "ZrCp(OMe)3 (Z = Cp)", "ωB97M-V": 439.5, "PBE0-D3(BJ)": 422.9, "r²SCAN-D4": 422.6, "ωB97M(2)": 444.8, "CCSD(T)": 447.9}, {"member": "Zr(MeCp)(OMe)3 (Z = MeCp, methylcyclopentadienyl)", "ωB97M-V": 439.4, "PBE0-D3(BJ)": 422.3, "r²SCAN-D4": 421.8, "ωB97M(2)": 444.4, "CCSD(T)": 447.3}, {"member": "ZrH(OMe)3 (Z = H)", "ωB97M-V": 492.4, "PBE0-D3(BJ)": 476.8, "r²SCAN-D4": 474.2, "ωB97M(2)": 498.7, "CCSD(T)": 503.8}, {"member": "ZrMe(OMe)3 (Z = Me)", "ωB97M-V": 488.4, "PBE0-D3(BJ)": 470.9, "r²SCAN-D4": 467.7, "ωB97M(2)": 493.5, "CCSD(T)": 498.9}, {"member": "ZrEt(OMe)3 (Z = Et)", "ωB97M-V": 487.7, "PBE0-D3(BJ)": 467.0, "r²SCAN-D4": 462.3, "ωB97M(2)": 494.0, "CCSD(T)": 498.3}, {"member": "Zr(CF3)(OMe)3 (Z = CF3, trifluoromethyl)", "note": "By the learned potential, Zr(CF3)(OMe)2 has a rearranged form, with 1 C–F bond broken, that is about 192 kJ/mol lower. The values are for the intact form.", "ωB97M-V": 470.5, "PBE0-D3(BJ)": 461.1, "r²SCAN-D4": 451.5, "ωB97M(2)": 479.0, "CCSD(T)": 484.0}, {"member": "Zr(SiH3)(OMe)3 (Z = SiH3, silyl)", "ωB97M-V": 493.6, "PBE0-D3(BJ)": 478.9, "r²SCAN-D4": 476.2, "ωB97M(2)": 502.2, "CCSD(T)": 505.7}, {"member": "ZrF(OMe)3 (Z = F)", "ωB97M-V": 472.2, "PBE0-D3(BJ)": 455.3, "r²SCAN-D4": 451.9, "ωB97M(2)": 476.0, "CCSD(T)": 481.3}, {"member": "ZrCl(OMe)3 (Z = Cl)", "ωB97M-V": 469.6, "PBE0-D3(BJ)": 454.1, "r²SCAN-D4": 451.1, "ωB97M(2)": 474.5, "CCSD(T)": 478.8}, {"member": "ZrBr(OMe)3 (Z = Br)", "ωB97M-V": 469.2, "PBE0-D3(BJ)": 454.0, "r²SCAN-D4": 450.9, "ωB97M(2)": 474.4, "CCSD(T)": 478.8}, {"member": "ZrI(OMe)3 (Z = I)", "ωB97M-V": 469.8, "PBE0-D3(BJ)": 455.1, "r²SCAN-D4": 451.9, "ωB97M(2)": 475.8, "CCSD(T)": 479.9}, {"member": "Zr(NH2)(OMe)3 (Z = NH2, amido)", "ωB97M-V": 464.5, "PBE0-D3(BJ)": 446.4, "r²SCAN-D4": 442.3, "ωB97M(2)": 467.6, "CCSD(T)": 471.6}, {"member": "Zr(NMe2)(OMe)3 (Z = NMe2, dimethylamido)", "ωB97M-V": 464.0, "PBE0-D3(BJ)": 445.2, "r²SCAN-D4": 440.4, "ωB97M(2)": 466.6, "CCSD(T)": 470.1}, {"member": "Zr(NEtMe)(OMe)3 (Z = NEtMe, ethylmethylamido)", "ωB97M-V": 465.0, "PBE0-D3(BJ)": 446.0, "r²SCAN-D4": 440.9, "ωB97M(2)": 467.6, "CCSD(T)": 471.3}, {"member": "Zr(NEt2)(OMe)3 (Z = NEt2, diethylamido)", "ωB97M-V": 466.4, "PBE0-D3(BJ)": 447.1, "r²SCAN-D4": 442.8, "ωB97M(2)": 468.9, "CCSD(T)": 472.6}, {"member": "Zr(OH)(OMe)3 (Z = OH, hydroxo)", "ωB97M-V": 465.2, "PBE0-D3(BJ)": 447.8, "r²SCAN-D4": 443.9, "ωB97M(2)": 468.1, "CCSD(T)": 473.1}, {"member": "Zr(OMe)4 (Z = OMe, methoxo)", "ωB97M-V": 464.6, "PBE0-D3(BJ)": 447.0, "r²SCAN-D4": 442.7, "ωB97M(2)": 467.3, "CCSD(T)": 472.2}, {"member": "Zr(OMe)3(OEt) (Z = OEt, ethoxo)", "ωB97M-V": 464.7, "PBE0-D3(BJ)": 447.1, "r²SCAN-D4": 442.7, "ωB97M(2)": 467.4, "CCSD(T)": 472.2}, {"member": "Zr(OMe)3(OiPr) (Z = OiPr, isopropoxo)", "ωB97M-V": 465.3, "PBE0-D3(BJ)": 447.8, "r²SCAN-D4": 443.2, "ωB97M(2)": 467.8, "CCSD(T)": 472.7}, {"member": "Zr(OMe)3(OtBu) (Z = OtBu, tert-butoxo)", "ωB97M-V": 465.5, "PBE0-D3(BJ)": 447.9, "r²SCAN-D4": 443.1, "ωB97M(2)": 467.7, "CCSD(T)": 472.6}], "agreement": {"margin": 4.0, "all methods": {"on_each_member's_sign": {"agree": 20, "disagree": 0}, "on_each_pair's_order": {"agree": 134, "disagree": 0, "too_close_to_tell": 56}}, "PBE0-D3(BJ) against ωB97M-V": {"on_each_member's_sign": {"agree": 20, "disagree": 0}, "on_each_pair's_order": {"agree": 134, "disagree": 0, "too_close_to_tell": 56}, "mean_difference": -16.8, "mean_absolute_difference_as_percent_of_the_mean_size": 3.6, "mean_absolute_difference_in_changes_between_members_as_percent_of_their_mean_size": 16.5}, "r²SCAN-D4 against ωB97M-V": {"on_each_member's_sign": {"agree": 20, "disagree": 0}, "on_each_pair's_order": {"agree": 134, "disagree": 0, "too_close_to_tell": 56}, "mean_difference": -20.7, "mean_absolute_difference_as_percent_of_the_mean_size": 4.4, "mean_absolute_difference_in_changes_between_members_as_percent_of_their_mean_size": 20.2}, "ωB97M(2) against ωB97M-V": {"on_each_member's_sign": {"agree": 20, "disagree": 0}, "on_each_pair's_order": {"agree": 134, "disagree": 0, "too_close_to_tell": 56}, "mean_difference": 4.44, "mean_absolute_difference_as_percent_of_the_mean_size": 0.9, "mean_absolute_difference_in_changes_between_members_as_percent_of_their_mean_size": 15.2}, "CCSD(T) against ωB97M-V": {"on_each_member's_sign": {"agree": 20, "disagree": 0}, "on_each_pair's_order": {"agree": 134, "disagree": 0, "too_close_to_tell": 56}, "mean_difference": 8.78, "mean_absolute_difference_as_percent_of_the_mean_size": 1.9, "mean_absolute_difference_in_changes_between_members_as_percent_of_their_mean_size": 16.1}}}, {"quantity": "the length of the bond that breaks, in Å", "methods_and_checks": ["Relaxed in PBE0-D3(BJ), in the DFT code. On 33 measured gas-phase bond lengths, PBE0-D3(BJ) is off by a mean of 0.009 Å (0.5%), and passes the marks that were set beforehand."], "members": [{"member": "ZrCp(OMe)3 (Z = Cp)", "PBE0-D3(BJ)": 1.936}, {"member": "Zr(MeCp)(OMe)3 (Z = MeCp, methylcyclopentadienyl)", "PBE0-D3(BJ)": 1.938}, {"member": "ZrH(OMe)3 (Z = H)", "PBE0-D3(BJ)": 1.913}, {"member": "ZrMe(OMe)3 (Z = Me)", "PBE0-D3(BJ)": 1.92}, {"member": "ZrEt(OMe)3 (Z = Et)", "PBE0-D3(BJ)": 1.922}, {"member": "Zr(CF3)(OMe)3 (Z = CF3, trifluoromethyl)", "PBE0-D3(BJ)": 1.906}, {"member": "Zr(SiH3)(OMe)3 (Z = SiH3, silyl)", "PBE0-D3(BJ)": 1.909}, {"member": "ZrF(OMe)3 (Z = F)", "PBE0-D3(BJ)": 1.916}, {"member": "ZrCl(OMe)3 (Z = Cl)", "PBE0-D3(BJ)": 1.906}, {"member": "ZrBr(OMe)3 (Z = Br)", "PBE0-D3(BJ)": 1.904}, {"member": "ZrI(OMe)3 (Z = I)", "PBE0-D3(BJ)": 1.902}, {"member": "Zr(NH2)(OMe)3 (Z = NH2, amido)", "PBE0-D3(BJ)": 1.929}, {"member": "Zr(NMe2)(OMe)3 (Z = NMe2, dimethylamido)", "PBE0-D3(BJ)": 1.933}, {"member": "Zr(NEtMe)(OMe)3 (Z = NEtMe, ethylmethylamido)", "PBE0-D3(BJ)": 1.932}, {"member": "Zr(NEt2)(OMe)3 (Z = NEt2, diethylamido)", "PBE0-D3(BJ)": 1.934}, {"member": "Zr(OH)(OMe)3 (Z = OH, hydroxo)", "PBE0-D3(BJ)": 1.923}, {"member": "Zr(OMe)4 (Z = OMe, methoxo)", "PBE0-D3(BJ)": 1.926}, {"member": "Zr(OMe)3(OEt) (Z = OEt, ethoxo)", "PBE0-D3(BJ)": 1.926}, {"member": "Zr(OMe)3(OiPr) (Z = OiPr, isopropoxo)", "PBE0-D3(BJ)": 1.926}, {"member": "Zr(OMe)3(OtBu) (Z = OtBu, tert-butoxo)", "PBE0-D3(BJ)": 1.927}]}]}